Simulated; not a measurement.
{"formula": "Sr2LaPaS6", "space_group": "R3", "property": "Bader charges", "method": {"name": "r²SCAN+rVV10, with Bader's analysis of the density", "program": "our DFT code", "known_error": "In our tests on over 100 crystals, our DFT code's and VASP's mean charges of an element differed by 0.01 e in the median, and by about 0.3 e at most, in perchlorates, where our DFT code's match a calculation with all the electrons."}, "notes": ["A Bader charge is not an oxidation state: in a salt it's usually smaller, and in an alloy it also counts how the atoms share the space.", "Our own script averages the atoms' charges, and gives any maximum of the density on a bond between two like atoms of a non-metal or metalloid to those atoms.", "The values leave out spin–orbit coupling.", "The remaining notes are on the crystal's structure and ground state.", "Few compounds of Pa have been made, so a missing competing phase is likelier than usual.", "The gap in r²SCAN+rVV10 is typically 20 to 30% too narrow, by our tests.", "With spin–orbit coupling a gap in r²SCAN+rVV10 is usually too narrow, so it needn't be nearer the real one than the gap without."], "values": {"mean_charges_e": {"Sr": 1.57, "La": 1.94, "Pa": 2.39, "S": -1.24}, "mean_basin_volumes_Å3": {"Sr": 20.2, "La": 21.4, "Pa": 18.8, "S": 34.1}}, "structure": {"cell": {"a": 7.289, "c": 18.59}, "sites": [["Sr", "3a", 0, 0, 0], ["Sr", "3a", 0, 0, 0.4941], ["La", "3a", 0, 0, 0.2138], ["Pa", "3a", 0, 0, 0.7076], ["S", "9b", 0.0585, 0.3358, 0.7805], ["S", "9b", 0.0663, 0.6957, 0.2843]], "relaxed_in": "r²SCAN+rVV10", "starting_structure": "a calculated one from the Alexandria database"}, "ground_state": {"method": "r²SCAN+rVV10", "program": "our DFT code", "energy_above_hull_meV_per_atom": 65, "magnetic_order": "none"}, "run_times": {"this_property": ["Our DFT code, r²SCAN+rVV10 single point with Bader charges (10 atoms, 5×5×5 k-mesh): 67 s on 4 vCPUs (Intel Xeon)."]}}